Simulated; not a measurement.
{"property": "binding energies and charge levels of a defect pair", "host": "orthorhombic Si₂N₂O", "formula": "Si2N2O", "space_group": "Cmc2_1", "defect": "B on a site of Si next to N on a site of O", "symbol": "B_Si–N_O", "method": "The defects' values and the gaps are calculated by DFT, and not measured. The main ones are the hybrid HSE06's, with PBE0's and r²SCAN's beside them where those were obtained. The program is the DFT code, a plane-wave PAW code, at 420 eV, with one mean-value k-point in each supercell. In every functional the cell is held at r²SCAN's lattice, and the host's sites and the distances between them are r²SCAN's. At each charge r²SCAN relaxed many starts in the small cell (sites, bonds made or broken, spins and random moves), and the best of those in the main cell. HSE06 then relaxed the best few at the charges that might be stable, with further starts where a carrier might settle on one atom. PBE0, whose gap is wider, relaxed HSE06's lowest states again. Charged cells have Kumagai and Oba's correction (Phys. Rev. B 89, 195205), by our own code, with the static permittivity. Band edges are the perfect crystal's in the same functional, a hybrid's from a coarse mesh plus r²SCAN's change to a fine one, and they aren't shifted to the measured gap. As a check of the size, r²SCAN's lowest structures were relaxed again in the large cell. There is no spin–orbit coupling, dispersion term or vibrational energy. Each run's spin is collinear and fixed. Open shells with no net spin were tried only on dangling bonds in a covalent crystal, or where some moments had turned over by themselves. Holes on separate anions were mostly tried only with parallel spins, so their net spin is undecided.", "known_error": "Against 60 measured levels of pairs, most of them in Si and none a deep one in an oxide, this method's HSE06 missed by 0.09 eV on average and by at most 0.42, so close levels or spins may be in the wrong order, and 14 of the 60 came out metastable or at or beyond a band's edge. Against 18 measured binding energies HSE06 missed by 0.21 eV on average and by at most 0.74, nearly always binding too strongly. Other functionals' values weren't checked against measurements. Levels in wide-gap oxides and nitrides are probably less sure, since they move with the share of exact exchange. The large cell moved about 95% of r²SCAN's levels and bindings by 0.09 eV or less, though it tends to move a layered host's further. Searching 61 defects again, with three times the random moves, found a lower state in HSE06 for 5 of them, by 0.2 to 0.5 eV, and at 7 of 183 stable charges.", "definitions": "The two parts are nearest neighbours of their kinds of site, and an interstitial lies beside its partner or on an atom beside it. A binding energy is the separate parts' energy less the pair's, so it's positive where they attract. At a fixed charge the parts share it in the cheapest way that their counted states allow, which may leave a hole (h⁺) or an electron (e⁻) to the crystal. At a given Fermi level each has its own stable charge, and electrons come and go at that level. A neutral defect is the lowest of its neutral state and its charged ones with their carriers given to the crystal, at the band's edge or self-trapped. Each charge has the lowest sites, shape and spin that were found for it, so a level may join states on unlike sites. Levels are thermodynamic. Stable charges, structures and unlabelled values are HSE06's. A level at or just beyond an edge is of a localised state, and may lie inside the real gap, above all where HSE06's is too narrow. Another functional's values are for the same charges, from its own valence band, and may lie outside its own gap. They're left out where no such state was obtained in it, or its lowest isn't counted. A state isn't counted if a carrier has over 30% of its weight spread on the far half of the atoms, so shallow, hydrogen-like levels are missing, and such a donor or acceptor shows as charged across the gap. Nor is one in which the host breaks down at an extreme charge, by joining its anions with more holes than the parts bring or by further atoms leaving their sites, though most that have a milder charge's shape do count, as do most pairs with v_O at +2. Such states weren't searched in full. A state's energy is its cell's less the perfect cell's, with its electrons exchanged at the valence band's top and no reservoir for its atoms. Its nearest atoms are in Å from its middle. An atom's moment is the spin in its share of the cell, which can be a neighbour's dangling bond's. A small v is a vacancy.", "notes_with_values_in_HSE06_unless_they_name_another_method": ["Some of these results are doubtful; see the notes after them."], "band_gap_eV": {"HSE06": 6.61, "PBE0": 7.36, "r2SCAN": 5.61}, "binding_energies": {"at_fixed_charge": [{"reaction": "B_Si(+1) + N_O(+1) → B_Si–N_O(+2)", "binding_eV": {"HSE06": 1.85, "PBE0": 1.86, "r2SCAN": 1.09, "r2SCAN_in_the_large_cell": 1.12}}, {"reaction": "B_Si(0) + N_O(+1) → B_Si–N_O(+1)", "binding_eV": {"HSE06": 1.69, "PBE0": 1.71, "r2SCAN": 1.17, "r2SCAN_in_the_large_cell": 1.14}}, {"reaction": "B_Si(0) + N_O(0) → B_Si–N_O(0)", "binding_eV": {"HSE06": 1.11, "PBE0": 1.11, "r2SCAN": 0.98, "r2SCAN_in_the_large_cell": 0.98}}, {"reaction": "B_Si(-1) + N_O(0) → B_Si–N_O(-1)", "binding_eV": {"HSE06": 0.34, "PBE0": 0.34, "r2SCAN": 0.31, "r2SCAN_in_the_large_cell": 0.31}}, {"reaction": "B_Si(-1) + N_O(-1) → B_Si–N_O(-2)", "binding_eV": {"HSE06": -1.28, "PBE0": -1.28, "r2SCAN": -1.25, "r2SCAN_in_the_large_cell": -1.25}}], "by_fermi_level_in_HSE06": [{"fermi_level": "the valence band's top", "reaction": "B_Si(+1) + N_O(+1) → B_Si–N_O(+2)", "binding_eV": {"HSE06": 1.85}}, {"fermi_level": "mid-gap", "reaction": "B_Si(-1) + N_O(-1) → B_Si–N_O(-1) + e⁻", "binding_eV": {"HSE06": -0.84}}, {"fermi_level": "the conduction band's bottom", "reaction": "B_Si(-1) + N_O(-1) → B_Si–N_O(-2)", "binding_eV": {"HSE06": -1.28}}], "between_neutral_defects_in_HSE06": {"binding_eV": {"HSE06": 1.11}, "with_their_carriers_in_the_crystal": []}, "further_apart_in_r2SCAN": {"charge": -2, "about": "Some pairings beyond nearest neighbours, on the nearest pair's kinds of site, each relaxed once at its spin, with no search. A negative energy means that it's bound more strongly.", "pairings": [{"sites_apart_Å": 3.34, "energy_above_the_nearest_pair_eV": {"r2SCAN": -0.53}}, {"sites_apart_Å": 3.69, "energy_above_the_nearest_pair_eV": {"r2SCAN": -0.6}}, {"sites_apart_Å": 3.69, "energy_above_the_nearest_pair_eV": {"r2SCAN": -0.58}}, {"sites_apart_Å": 3.76, "energy_above_the_nearest_pair_eV": {"r2SCAN": -0.61}}, {"sites_apart_Å": 4.0, "energy_above_the_nearest_pair_eV": {"r2SCAN": -0.63}}]}}, "stable_charges_in_HSE06": [2, 1, 0, -1, -2], "charge_transition_levels": [{"transition": "(+2/+1)", "above_valence_band_eV": {"HSE06": 0.43, "PBE0": 0.81, "r2SCAN": -0.27, "r2SCAN_in_the_large_cell": -0.22}, "below_conduction_band_in_HSE06_eV": 6.18}, {"transition": "(+1/0)", "above_valence_band_eV": {"HSE06": 0.87, "PBE0": 1.27, "r2SCAN": 0.03, "r2SCAN_in_the_large_cell": 0.01}, "below_conduction_band_in_HSE06_eV": 5.73}, {"transition": "(0/-1)", "above_valence_band_eV": {"HSE06": 1.86, "PBE0": 2.24, "r2SCAN": 1.27, "r2SCAN_in_the_large_cell": 1.27}, "below_conduction_band_in_HSE06_eV": 4.75}, {"transition": "(-1/-2)", "above_valence_band_eV": {"HSE06": 3.74, "PBE0": 4.13, "r2SCAN": 3.05, "r2SCAN_in_the_large_cell": 3.05}, "below_conduction_band_in_HSE06_eV": 2.87}], "parts_alone": {"B_Si": {"stable_charges_in_HSE06": [1, 0, -1], "charge_transition_levels": [{"transition": "(+1/0)", "above_valence_band_eV": {"HSE06": 0.27, "PBE0": 0.65, "r2SCAN": -0.18, "r2SCAN_in_the_large_cell": -0.19}, "below_conduction_band_in_HSE06_eV": 6.33}, {"transition": "(0/-1)", "above_valence_band_eV": {"HSE06": 1.09, "PBE0": 1.47, "r2SCAN": 0.6, "r2SCAN_in_the_large_cell": 0.6}, "below_conduction_band_in_HSE06_eV": 5.52}]}, "N_O": {"stable_charges_in_HSE06": [1, 0, -1], "charge_transition_levels": [{"transition": "(+1/0)", "above_valence_band_eV": {"HSE06": 0.29, "PBE0": 0.67, "r2SCAN": -0.16, "r2SCAN_in_the_large_cell": -0.16}, "below_conduction_band_in_HSE06_eV": 6.32}, {"transition": "(0/-1)", "above_valence_band_eV": {"HSE06": 2.12, "PBE0": 2.51, "r2SCAN": 1.49, "r2SCAN_in_the_large_cell": 1.5}, "below_conduction_band_in_HSE06_eV": 4.48}]}}, "states": [{"method": "HSE06", "charge": 2, "stable_for_fermi_levels_eV": [0.0, 0.43], "net_spin_μB": 0, "structure": "One B lies 0.59 Å from a 4-fold site of Si, with 3 N at 1.38 to 1.48 Å. One N lies 0.92 Å from a 4-fold site of Si, with 1 N at 1.26 Å and 1 B at 1.48 Å. A 2-fold site of O is empty, 2.05 Å from the B and 1.64 Å from the N. Those two atoms are 1.48 Å apart.", "energy_eV": {"HSE06": 667.64}, "of_which_Kumagai_Oba_correction_eV": 0.918, "nearest_atoms": ["B -0.97 -0.02 0.44", "N -0.10 -0.24 -0.74", "N -0.70 -0.25 -1.85", "N -1.47 1.17 0.93", "N -1.09 -1.39 0.88", "Si 3.12 -0.18 0.00"], "next_state_found": {"method": "HSE06", "higher_by_eV": {"HSE06": 0.09}, "net_spin_μB": 2, "structure": "One B lies 0.54 Å from a 4-fold site of Si, with 3 N at 1.40 to 1.51 Å. One N lies between the sites, with 1 N at 1.28 Å and 1 B at 1.51 Å. A 2-fold site of O is empty, 2.01 Å from the B and 1.62 Å from the N. Those two atoms are 1.51 Å apart. Its largest moments, in μB, are 1.10 on N and 0.56 on N."}}, {"method": "HSE06", "charge": 1, "stable_for_fermi_levels_eV": [0.43, 0.87], "net_spin_μB": 1, "structure": "One B lies 0.63 Å from a 4-fold site of Si, with 3 N at 1.47 to 1.48 Å. One N lies between the sites, with 1 N at 1.52 Å and 1 Si at 1.75 Å. A 2-fold site of O is empty, 2.25 Å from the B and 1.31 Å from the N. Those two atoms are 3.42 Å apart. Its largest moments, in μB, are 0.85 on N.", "energy_eV": {"HSE06": 668.068}, "of_which_Kumagai_Oba_correction_eV": 0.195, "nearest_atoms": ["B -1.76 -0.57 -0.35", "N 1.32 0.70 0.42", "N -2.07 0.66 0.38", "N -1.64 -0.62 -1.82", "N -1.62 -1.85 0.39", "N 2.84 0.85 0.47", "Si 2.21 -0.58 -0.38"], "next_state_found": {"method": "HSE06", "higher_by_eV": {"HSE06": 0.23}, "net_spin_μB": 1, "structure": "One B lies 0.46 Å from a 4-fold site of Si, with 3 N at 1.42 to 1.49 Å. One N lies between the sites, with 1 N at 1.40 Å and 1 B at 1.49 Å. A 2-fold site of O is empty, 1.87 Å from the B and 1.17 Å from the N. Those two atoms are 1.49 Å apart. Its largest moments, in μB, are 0.70 on N and 0.15 on N."}}, {"method": "HSE06", "charge": 0, "stable_for_fermi_levels_eV": [0.87, 1.86], "net_spin_μB": 2, "structure": "One B lies on a 4-fold site of Si, with 4 N at 1.55 to 1.59 Å. One N lies 0.30 Å from a 2-fold site of O, with 1 B at 1.59 Å and 1 Si at 1.80 Å. Those two atoms are 1.59 Å apart. Its largest moments, in μB, are 1.60 on N and 0.12 on N.", "energy_eV": {"HSE06": 668.942}, "of_which_Kumagai_Oba_correction_eV": 0, "nearest_atoms": ["B -0.79 -0.10 -0.06", "N 0.79 0.10 0.06", "N -1.46 1.10 0.65", "N -1.02 -1.46 0.67", "N -1.00 -0.21 -1.60", "Si 2.57 -0.08 -0.08"], "next_state_found": {"method": "HSE06", "higher_by_eV": {"HSE06": 0.7}, "net_spin_μB": 0, "structure": "One B lies 0.62 Å from a 4-fold site of Si, with 3 N at 1.47 to 1.48 Å. One N lies between the sites, with 1 Si at 1.66 Å and 1 N at 1.69 Å. A 2-fold site of O is empty, 2.24 Å from the B and 1.27 Å from the N. Those two atoms are 3.35 Å apart."}}, {"method": "HSE06", "charge": -1, "stable_for_fermi_levels_eV": [1.86, 3.74], "net_spin_μB": 1, "structure": "One B lies on a 4-fold site of Si, with 4 N at 1.51 to 1.60 Å. One N lies on a 2-fold site of O, with 1 B at 1.51 Å and 1 Si at 1.69 Å. Those two atoms are 1.51 Å apart. Its largest moments, in μB, are 0.83 on N.", "energy_eV": {"HSE06": 670.8}, "of_which_Kumagai_Oba_correction_eV": 0.314, "nearest_atoms": ["B -0.73 -0.09 -0.18", "N 0.73 0.09 0.18", "N -1.09 -1.48 0.52", "N -1.55 1.10 0.50", "N -1.04 -0.20 -1.75", "Si 2.37 -0.06 -0.20"], "next_state_found": {"method": "HSE06", "higher_by_eV": {"HSE06": 0.08}, "net_spin_μB": 1, "structure": "One N lies on a 2-fold site of O, with 1 B at 1.51 Å and 1 Si at 1.69 Å. One B lies on a 4-fold site of Si, with 4 N at 1.51 to 1.61 Å. Those two atoms are 1.51 Å apart. Its largest moments, in μB, are 0.82 on N."}}, {"method": "HSE06", "charge": -2, "stable_for_fermi_levels_eV": [3.74, 6.61], "net_spin_μB": 0, "structure": "One N lies on a 2-fold site of O, with 1 B at 1.43 Å and 1 Si at 1.59 Å. One B lies on a 4-fold site of Si, with 4 N at 1.43 to 1.67 Å. Those two atoms are 1.43 Å apart.", "energy_eV": {"HSE06": 674.539}, "of_which_Kumagai_Oba_correction_eV": 1.175, "nearest_atoms": ["N -0.68 0.16 0.13", "B 0.68 -0.16 -0.13", "Si -2.22 -0.14 -0.15", "N 1.13 -1.59 0.56", "N 1.09 -0.32 -1.73", "N 1.70 0.98 0.54"]}, {"method": "HSE06", "charge": -3, "stable_for_fermi_levels_eV": null, "net_spin_μB": 1, "structure": "One B lies on a 4-fold site of Si, with 4 N at 1.43 to 1.66 Å. One N lies on a 2-fold site of O, with 1 B at 1.43 Å and 1 Si at 1.59 Å. Those two atoms are 1.43 Å apart. Its largest moments, in μB, are 0.25 on Si and 0.25 on Si.", "energy_eV": {"HSE06": 682.344}, "of_which_Kumagai_Oba_correction_eV": 2.385}], "search": {"charges_tried": [-4, -3, -2, -1, 0, 1, 2], "r2SCAN_relaxations_in_the_small_cell": 385, "r2SCAN_relaxations_in_the_main_cell": 46, "HSE06_relaxations": 22}, "host_crystal": {"lattice": "relaxed in r²SCAN", "primitive_cell_Å": ["0.0000 0.0000 4.8561", "4.4422 2.7507 0.0000", "-4.4422 2.7507 0.0000"], "atoms_Å": ["Si -2.8714 3.5795 4.8557", "Si 2.8714 1.9219 2.4276", "Si 2.8714 3.5795 4.8557", "Si -2.8714 1.9219 2.4276", "O 0.0000 1.1598 0.2482", "O 0.0000 4.3416 2.6763", "N -2.5025 3.4336 3.1812", "N 2.5025 2.0679 0.7531", "N 2.5025 3.4336 3.1812", "N -2.5025 2.0679 0.7531"], "static_permittivity_in_r2SCAN_xx_yy_zz": [5.3, 6.1, 6.4], "supercells": {"small": {"atoms": 80, "nearest_image_Å": 10.4}, "main": {"atoms": 160, "nearest_image_Å": 13.5, "matrix": [[-2, 2, 1], [-2, -2, -1], [0, -2, 1]], "k_point": [0.23, 0.27, -0.25]}, "large": {"atoms": 320, "nearest_image_Å": 17.2}}}, "notes_on_the_results": {"notes_with_values_in_HSE06_unless_they_name_another_method": ["B_Si–N_O(+2) has another spin within 0.1 eV, so its spin is undecided."]}, "run_times": ["search of many r²SCAN relaxations, four at a time, in the small cell, 9 runs (80 atoms): 623 to 1,550 s each on 16 vCPUs (AMD EPYC).", "r²SCAN relaxation, in the main cell, 52 runs: 28 to 190 s each on 8 vCPUs (AMD EPYC, Intel Xeon).", "HSE06 band edges, in the primitive cell (10 atoms): 25 s on 32 vCPUs (AMD EPYC).", "r²SCAN band edges, in the primitive cell, 2 runs (10 atoms): 5 to 22 s each on 32 vCPUs (AMD EPYC).", "HSE06 relaxation, in the main cell, 23 runs: 5 to 18 s each on one H100.", "r²SCAN relaxation, in the large cell, 6 runs: 4 to 9 s each on one H100.", "PBE0 relaxation, in the main cell, 6 runs: 5 to 9 s each on one H100.", "PBE0 band edges, in the primitive cell (10 atoms): 18 s on 32 vCPUs (AMD EPYC)."]}